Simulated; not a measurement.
{"formula": "C", "space_group": "P6_3/mmc", "property": "shifts of the vibrations at Γ with pressure", "method": {"name": "harmonic modes at Γ, from force constants by displacements in r²SCAN+rVV10, in cells with 2% less and more volume, with the shape and atoms relaxed", "program": "The DFT code, with our own scripts for the modes and their slopes", "known_error": "In our only test on a metal, Sb, the slope was nearly twice the measured one, while in 14 insulators without moments, half of 62 measured slopes, all under 10 cm⁻¹ per GPa, were met within 0.4."}, "notes": ["A Grüneisen parameter is −d ln ν/d ln V, and a slope is that times the frequency over the bulk modulus, both at zero pressure and 0 K.", "Under 50 cm⁻¹ neither a Grüneisen parameter nor a slope counts as a value, since a small error in the forces can change them much.", "In our tests, two codes' Grüneisen parameters differed by up to 0.15 for lines above 170 cm⁻¹, and mostly by up to 0.4 for those from 90 to 150, and none under 90 was compared. For a line near 90 cm⁻¹ that pressure softens fast, they were −5.9 and −4.4.", "The k-points can move a metal's low modes far: in our tests a denser mesh raised one by half in one metal, and made a large imaginary one real in another."], "caution": "Some of these results are doubtful; see the notes after them.", "structure": {"cell": {"a": 2.455, "c": 6.679}, "sites": [["C", "2b", 0, 0, 0.25], ["C", "2c", "1/3", "2/3", 0.25]], "relaxed_in": "r²SCAN+rVV10", "starting_structure": "a measured one from the Crystallography Open Database"}, "values": {"highest_mode_slope_cm-1_per_GPa": 6.6, "highest_mode_gruneisen_parameter": 0.16, "least_gruneisen_parameter_of_modes_from_50_cm-1": -0.05, "modes": [{"frequency_cm-1": 43, "symmetry": "E2g", "allowed_in": "Raman", "gruneisen_parameter": null, "slope_cm-1_per_GPa": null}, {"frequency_cm-1": 136, "symmetry": "B1g", "allowed_in": "neither Raman nor infrared", "gruneisen_parameter": 6.0, "slope_cm-1_per_GPa": 21.3}, {"frequency_cm-1": 882, "symmetry": "B1g", "allowed_in": "neither Raman nor infrared", "gruneisen_parameter": -0.05, "slope_cm-1_per_GPa": -1.2}, {"frequency_cm-1": 886, "symmetry": "A2u", "allowed_in": "infrared", "gruneisen_parameter": 0.0, "slope_cm-1_per_GPa": 0.0}, {"frequency_cm-1": 1592, "symmetry": "E2g", "allowed_in": "Raman", "gruneisen_parameter": 0.12, "slope_cm-1_per_GPa": 5.1, "kinetic_energy_and_motion": "stretches C–C"}, {"frequency_cm-1": 1598, "symmetry": "E1u", "allowed_in": "infrared", "gruneisen_parameter": 0.16, "slope_cm-1_per_GPa": 6.6, "kinetic_energy_and_motion": "stretches C–C"}], "bulk_modulus_GPa": 38, "percent_change_of_axes_for_1_percent_of_volume": {"a": 0.03, "c": 0.94}}, "measured": ["The measured highest zone-centre phonon that isn't an LO mode is 1588 cm⁻¹ (quoted by Mohr et al., arXiv:0705.2418, 2007).", "A measured frequency includes anharmonicity, which a harmonic one leaves out, and a mode that the measurement doesn't see can lie higher.", "Measured: bulk modulus 34 GPa (graphite, crystalline graphite).", "Measured: bulk modulus 34 GPa (graphite).", "Measured: bulk modulus 34.8 GPa (graphite)."], "ground_state": {"method": "r²SCAN+rVV10", "program": "dft", "energy_above_hull_meV_per_atom": 0, "magnetic_order": "none"}, "notes_on_the_results": {"notes": ["If it's really a metal, free electrons largely hide the infrared lines.", "A separate calculation of its harmonic spectrum, by frozen waves, found no imaginary mode at its own wavevectors.", "The remaining notes are on the crystal's structure and ground state.", "The ground state's bands, in r²SCAN+rVV10, touch or overlap only slightly, and that functional can close a real gap."]}, "run_times": {"this_property": ["r²SCAN+rVV10 relaxation in a fixed cell, 5 runs (4 atoms, 7,290 k-points, 1 step): 4 to 6 s each on 16 vCPUs, summing to 23 s.", "r²SCAN+rVV10 finite-difference Γ-point phonons with their ground state, 3 runs (4 atoms, 7,290 k-points): 18 to 47 s each on 16 vCPUs, summing to 93 s.", "Together these used 31 vCPU-minutes."]}}